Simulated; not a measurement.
{"formula": "CsMgScF6", "space_group": "Imma", "property": "elastic stiffness", "method": {"name": "r²SCAN, from the stresses under strains of about 1% with the atoms relaxed, at 0 K", "program": "dft", "known_error": "In our tests of r²SCAN on semiconductors and insulators without moments, the bulk modulus was typically 6% from the measured one (167 crystals), and the shear modulus 4%, mostly too high (57)."}, "notes": ["The constants are the independent ones, in Voigt's notation, with x along a and y in the plane of a and b.", "The first three moduli are a polycrystal's, as Hill's means of Reuss's and Voigt's bounds, and they give the sound speeds and the Debye temperature. The hydrostatic bulk modulus is a single crystal's, in the limit of zero pressure. The minimum conductivity is Cahill's estimate of what vibrations alone would carry in the same solid fully disordered, at high temperature, and isn't the crystal's.", "An elastically stable crystal can still have unstable vibrations.", "The remaining notes are on the crystal's structure and ground state.", "The gap of a halide in r²SCAN is typically 25 to 35% too narrow, by our tests."], "structure": {"cell": {"a": 7.356, "b": 7.588, "c": 10.542}, "sites": [["Cs", "4e", 0, 0.25, 0.5997], ["Mg", "4c", 0.25, 0.25, 0.25], ["Sc", "4a", 0, 0, 0], ["F", "4e", 0, 0.25, 0.3087], ["F", "4e", 0, 0.25, 0.9268], ["F", "16j", 0.1971, 0.0629, 0.1218]], "relaxed_in": "r²SCAN", "starting_structure": "a calculated one from the Alexandria database"}, "values": {"bulk_modulus_GPa": 50.4, "shear_modulus_GPa": 32.4, "young_modulus_GPa": 80.1, "poisson_ratio": 0.24, "elastically_stable": true, "elastic_constants_GPa": {"C11": 101, "C12": 26.9, "C13": 33.8, "C22": 96.0, "C23": 25.5, "C33": 85.2, "C44": 30.6, "C55": 36.8, "C66": 30.2}, "density_g_per_cm3": 3.57, "hydrostatic_bulk_modulus_GPa": 50.2, "bulk_modulus_bounds_GPa": [50.2, 50.5], "shear_modulus_bounds_GPa": [32.3, 32.6], "universal_anisotropy_index": 0.05, "bulk_over_shear_modulus": 1.55, "young_moduli_along_x_y_z_GPa": [84.2, 85.1, 70.8], "linear_compressibilities_along_x_y_z_per_TPa": [5.58, 6.87, 7.47], "longitudinal_sound_speed_km_per_s": 5.12, "transverse_sound_speed_km_per_s": 3.01, "mean_sound_speed_km_per_s": 3.34, "debye_temperature_K": 392, "minimum_lattice_thermal_conductivity_W_per_m_K": 0.96}, "ground_state": {"method": "r²SCAN", "program": "dft", "energy_above_hull_meV_per_atom": 0, "magnetic_order": "none"}, "run_times": {"this_property": ["r²SCAN relaxation in a fixed cell for the elastic constants, 7 runs (18 atoms, 4×4×4 k-mesh): from 10 s to 24 s (both of those: 4 steps) on 16 vCPUs, summing to 1.7 min."]}}